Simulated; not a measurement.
{"formula": "Cs2CuCl4", "space_group": "Pnma", "property": "lattice thermal conductivity", "of": {"temperature_K": 600}, "method": {"name": "the phonons' Boltzmann equation with three-phonon, four-phonon and isotope scattering but none by spins, and wave-like tunnelling between branches, on forces from r²SCAN+rVV10", "program": "The DFT code, phono3py 4.13 and FourPhonon 1.3, with our own scripts for the force constants", "known_error": "In our tests near 300 K, some in PBEsol, crystals that were too anharmonic for this method or had imaginary modes came out at 0.3 to 4 times the measured value."}, "notes": ["An element's sites are numbered in the order in which the structure lists them.", "Wavevectors q are in the reciprocal axes of the conventional cell.", "The remaining notes are on the crystal's structure and ground state.", "A real form can lie above another if it is made at high pressure or temperature. DFT can also misrank two forms, as r²SCAN puts rutile above anatase, and hcp Co above bcc.", "Without a U, the gap in r²SCAN+rVV10 of a compound with moments on an open d shell can be several times too narrow.", "r²SCAN+rVV10 can choose the wrong magnetic order, or give one to a crystal that really has none."], "caution": "Some of these results are doubtful; see the notes after them.", "structure": {"cell": {"a": 9.673, "b": 7.49, "c": 12.2}, "sites": [["Cs", "4c", 0.0091, 0.25, 0.1702], ["Cs", "4c", 0.1323, 0.25, 0.6059], ["Cu", "4c", 0.2308, 0.25, 0.9189], ["Cl", "4c", 0.0031, 0.25, 0.8787], ["Cl", "4c", 0.3491, 0.25, 0.077], ["Cl", "8d", 0.2067, 0.0167, 0.357]], "relaxed_in": "r²SCAN+rVV10", "starting_structure": "a measured one from the Crystallography Open Database"}, "values": {"conductivity_W_per_m_K": null}, "ground_state": {"method": "r²SCAN+rVV10", "program": "dft", "energy_above_hull_meV_per_atom": 14, "magnetic_order": "ferrimagnetic", "kind_of_order_is_decided_in_this_method": false}, "notes_on_the_results": {"notes": ["The conductivity isn't settled, since in displacements as large as thermal motion's at 600 K the cubic forces are 42.1% of the harmonic ones, and we trust force constants of the lattice at rest only up to 30%. The fitted force constants give no imaginary phonon.", "Its phonons' widths are on average 39.9% of their frequencies, counting none as over 100%, where we trust this perturbation theory only up to 8%. Without four-phonon scattering, whose calculated rates are unsure once they are so high, the mean width would be 15.8%. The solution itself came to 0.20 W/(m K), as a mean over directions. That and the figures below may be far off, and count as no values. In our tests, crystals that were too anharmonic mostly came out at 0.4 to 0.9 times their measured conductivities, but CuI at 4 times. The force constants were fitted to the forces in 50 randomly displaced supercells, with Born charges found by perturbation theory with PBEsol+U, on the crystal as relaxed in that, with a U of 7 eV on Cu.", "By direction, the solution came to 0.20 W/(m K) along a, 0.20 along b and 0.18 along c.", "The forces are those of the ferrimagnetic state that was calculated, at 0 K. Its spins then have less symmetry than the crystal, so the fit averages the force constants over their domains, and misses the harmonic forces by 0.3%. Heat that the spins carry is left out, and so is their scattering of phonons. That scattering would lower the lattice's part, above all where the spins are disordered. In our test at 300 K, MnF₂, MnO and MnTe, and NiO and Fe₂O₃ with a U, came out at 0.7 to 1.4 times their measured conductivities, but Cr₂O₃ at 3.4 times.", "The heat capacity is 1.30 MJ/(m³ K). In displacements as large as classical thermal motion's, the cubic forces are 42% of the harmonic ones. The strongest bonds set that figure, which says little of a loosely held atom. Over all the modes, most of which carry little heat, the phonons' widths are on average 39.9% of their frequencies, and would be 15.8% without four-phonon scattering. Four-phonon collisions make 45% of the scattering of those that carry the heat.", "Half of the heat is carried by phonons below 23 cm⁻¹, and nine tenths below 127, in a spectrum that reaches 327 and whose widest gap runs from 151 to 242. Half is carried by free paths of over 1.0 nm, in modes that hold 0.71% of the heat capacity. Half is carried by phonons that are faster than 1.3 km/s, and half by those that live longer than 0.82 ps. These medians follow whichever modes still carry the heat, so more scattering can raise them.", "By frequency, in steps of 50 cm⁻¹ from zero, the shares of the heat are 76, 11, 5, 0, 0, 1 and 6%. By branch, counted from the lowest at each wavevector, the first 6 carry 14, 23, 20, 6, 1 and 1%, and the other 78 together 34%.", "These are the 8 modes with the largest shares of the heat on this mesh of 175 wavevectors, each with its number of equivalent wavevectors, its frequency, speed and lifetime, and their joint share: branch 3 at q = (0, 0, 1/5), ×2, 16 cm⁻¹, 2.9 km/s, 3.1 ps, 5.0%; branch 3 at q = (1/5, 0, 0), ×2, 20 cm⁻¹, 2.8 km/s, 2.3 ps, 4.8%; branch 4 at q = (1/5, 0, 1/5), ×4, 25 cm⁻¹, 2.6 km/s, 1.3 ps, 3.8%; branch 2 at q = (0, 0, 1/5), ×2, 8 cm⁻¹, 1.4 km/s, 8.8 ps, 3.3%; branch 2 at q = (1/5, 0, 0), ×2, 10 cm⁻¹, 1.4 km/s, 5.7 ps, 3.1%; branch 2 at q = (1/5, 0, 1/5), ×4, 13 cm⁻¹, 1.5 km/s, 2.7 ps, 2.6%; branch 1 at q = (1/5, 1/7, 1/5), ×8, 15 cm⁻¹, 1.4 km/s, 1.7 ps, 2.5%; branch 3 at q = (0, 1/7, 0), ×2, 18 cm⁻¹, 2.6 km/s, 1.4 ps, 2.4%. The modes nearest Γ also stand for the longer waves that the mesh misses, so their shares, and those of the lowest frequencies, depend on the mesh. The four-phonon rates are sampled at random, so the lifetime and share of a mode that is scattered mostly that way can be far off.", "It would be 24% higher without four-phonon scattering, the same with one isotope of each element, and the same by relaxation times. Tunnelling between modes gives 79% of it, or 0.15 W/(m K), which is left out of the shares of the heat above. Our own correction for the longest sound waves, which phono3py's mesh samples poorly, gives 3% of the conductivity. In grains of 100 nm, whose walls scatter every phonon, it is 0.19 W/(m K), or 95% as much. That includes 0.15 W/(m K) of tunnelling, which was calculated again with the walls' scattering added to the modes' widths. Of the heat in those grains, tunnelling aside, half is carried below 23 cm⁻¹ and nine tenths below 130, and the lowest three branches carry 56%. With tunnelling, the conductivity within such a grain is 0.20 W/(m K) along a, 0.20 along b and 0.18 along c. Tunnelling isn't calculated again for the mean values without four-phonon scattering and with one isotope of each element, but is held at 0.15 W/(m K).", "By the fitted force constants, the lowest optical mode at Γ is 27 cm⁻¹, moving the atoms mostly along b, with 70% of its kinetic energy on Cs (69% on Cs2) and 22% on Cl (12% on Cl3); and the lowest mode of the waves that double the cell, at q = (0, 0, 1/2), is 13 cm⁻¹, moving the atoms mostly along b, with 57% of its kinetic energy on Cs (30% on Cs2 and 26% on Cs1), 30% on Cl (16% on Cl3) and 13% on Cu. Under 40 cm⁻¹ the fit can be off by tens of cm⁻¹, and can hide a weak instability. A mode can be low because its atoms are heavy, so these shares needn't show which atom is held most loosely.", "At 600 K its phonons are strongly damped. Heat then also shifts their frequencies, which is left out, and can change the value by a third or more.", "A separate calculation of its harmonic spectrum, by frozen waves, found no imaginary mode at its own wavevectors.", "The remaining notes are on the crystal's structure and ground state.", "The crystal lies 14 meV per atom above another structure of this formula, one built by analogy in space group Cmce.", "The magnetic order is undecided, since the lowest states are too close to rank with confidence.", "The gap depends on the order: in r²SCAN+rVV10 and on the same k-points, another state, with opposed spins and no net moment, has a gap that is 0.16 eV wider."]}, "run_times": {"this_property": ["Drawing of randomly displaced supercells: 2 s on 4 vCPUs (Intel Xeon).", "r²SCAN+rVV10 single point, 54 runs (spin-polarised): from 27 s (140 atoms, 1 k-point) to 3.0 min (140 atoms, 2×2×2 k-mesh) on 16 vCPUs (AMD EPYC), summing to 56 min.", "PBEsol+U single point, 2 runs (28 atoms, 12 k-points, spin-polarised): 40 to 48 s each on 4 vCPUs (AMD EPYC).", "PBEsol+U single point, 2 runs (28 atoms, spin-polarised): 48 s (54 k-points) and 50 s (64 k-points) on 16 vCPUs (AMD EPYC).", "PBEsol+U search for the lowest filling of the orbitals (28 atoms, 4 k-points, spin-polarised, light settings): 57 s on 4 vCPUs (AMD EPYC).", "PBEsol+U relaxation (28 atoms, 24 k-points, spin-polarised, 5 steps): 46 s on 16 vCPUs (AMD EPYC).", "PBEsol+U single point with band energies, 2 runs (28 atoms, 54 k-points, spin-polarised): 64 s (bands at 10 k-points) and 2.3 min (bands at 74 k-points) on 16 vCPUs (AMD EPYC).", "PBEsol+U DFPT permittivity and Born charges with their ground state (28 atoms, 36 k-points, further k-points of its own for the field's response, spin-polarised): 8.6 min on 16 vCPUs (AMD EPYC).", "phono3py and FourPhonon, phonon Boltzmann transport with three-phonon scattering and randomly sampled four-phonon processes, after a fit of force constants to given forces (28 atoms, 175 three-phonon q-points): 5.5 min on 16 vCPUs (AMD EPYC).", "Together these used 20 vCPU-hours."]}}